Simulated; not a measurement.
{"series": "A free film of monoclinic (P2₁/c) ZrO2 with (110) faces, 8 layers of cations thick, at its crystal's own lattice, with n × (O replaced by 2 F) on each face of the cell", "what_changes": "the number n", "about": "These values are gathered from the members' own records, and the series may have further members that aren't given here. A pair of members is compared in the methods that have both. The methods disagree on it if two put it in opposite orders, each by more than any stated margin, and it's otherwise too close to tell if one is within that margin. Signs are counted likewise. A percentage is null where the mean size is within the margin. Agreement between methods doesn't show that they're right.", "quantities": [{"quantity": "the mean surface energy of its two faces, against free HF and H2O at 0 K, in J/m²", "methods_and_checks": ["Single points, in VASP unless another code is named, on r²SCAN+rVV10 structures that the learned potential PET-MAD searched, at 0 K with static nuclei. One-shot HSE06 is HSE06's energy and levels on r²SCAN+rVV10's orbitals, without self-consistency. It hasn't been checked against measurements. A search with twice the effort, from another seed, found a lower form, by over 0.02 J/m², in 3 of 34 films with an ending or moved ions that keep their phase. The largest gain was 0.09 J/m², or 8% of their mean surface energy. The records give the forms so found, but a film with no such start may have missed as much."], "members": [{"member": "n = 1", "r²SCAN+rVV10": 0.531, "r²SCAN": 0.327, "PBEsol": 0.313, "LDA": 0.431, "one-shot HSE06": 0.259}, {"member": "n = 2", "r²SCAN+rVV10": -0.253, "r²SCAN": -0.429, "PBEsol": -0.344, "LDA": -0.318, "one-shot HSE06": -0.407}, {"member": "n = 3", "note": "It lies on another cut of the crystal than the one that breaks the fewest bonds, on which it ended higher or left its phase. Its cut leaves part of a rumpled layer on each face, so each of its layers here joins parts of two. Like films may lie on either cut, and a difference between them can be mainly due to that. The bare film that its change counts from lies on another cut of the crystal, so that change includes rearranging the film from one cut to the other. Its cut leaves two unlike faces.", "r²SCAN+rVV10": -0.898, "r²SCAN": -1.054, "PBEsol": -0.854, "LDA": -0.937, "one-shot HSE06": -0.934}], "agreement": {"margin": 0.02, "all methods": {"on_each_member's_sign": {"agree": 3, "disagree": 0}, "on_each_pair's_order": {"agree": 3, "disagree": 0}}, "r²SCAN against r²SCAN+rVV10": {"on_each_member's_sign": {"agree": 3, "disagree": 0}, "on_each_pair's_order": {"agree": 3, "disagree": 0}, "mean_difference": -0.179, "mean_absolute_difference_as_percent_of_the_mean_size": 31.9, "mean_absolute_difference_in_changes_between_members_as_percent_of_their_mean_size": 3.4}, "PBEsol against r²SCAN+rVV10": {"on_each_member's_sign": {"agree": 3, "disagree": 0}, "on_each_pair's_order": {"agree": 3, "disagree": 0}, "mean_difference": -0.0883, "mean_absolute_difference_as_percent_of_the_mean_size": 21.0, "mean_absolute_difference_in_changes_between_members_as_percent_of_their_mean_size": 18.3}, "LDA against r²SCAN+rVV10": {"on_each_member's_sign": {"agree": 3, "disagree": 0}, "on_each_pair's_order": {"agree": 3, "disagree": 0}, "mean_difference": -0.068, "mean_absolute_difference_as_percent_of_the_mean_size": 12.1, "mean_absolute_difference_in_changes_between_members_as_percent_of_their_mean_size": 4.3}, "one-shot HSE06 against r²SCAN+rVV10": {"on_each_member's_sign": {"agree": 3, "disagree": 0}, "on_each_pair's_order": {"agree": 3, "disagree": 0}, "mean_difference": -0.154, "mean_absolute_difference_as_percent_of_the_mean_size": 27.5, "mean_absolute_difference_in_changes_between_members_as_percent_of_their_mean_size": 16.5}}}, {"quantity": "the film's energy over the compound's usual crystal, against free HF and H2O at 0 K, in meV per cation", "methods_and_checks": ["Single points, in VASP unless another code is named, on r²SCAN+rVV10 structures that the learned potential PET-MAD searched, at 0 K with static nuclei. One-shot HSE06 is HSE06's energy and levels on r²SCAN+rVV10's orbitals, without self-consistency. It hasn't been checked against measurements. A search with twice the effort, from another seed, found a lower form, by over 0.02 J/m², in 3 of 34 films with an ending or moved ions that keep their phase. The largest gain was 0.09 J/m², or 8% of their mean surface energy. The records give the forms so found, but a film with no such start may have missed as much."], "members": [{"member": "n = 1", "r²SCAN+rVV10": 159.6, "r²SCAN": 98.3, "PBEsol": 94.1, "LDA": 129.5, "one-shot HSE06": 77.9}, {"member": "n = 2", "r²SCAN+rVV10": -76.1, "r²SCAN": -129.1, "PBEsol": -103.5, "LDA": -95.6, "one-shot HSE06": -122.5}, {"member": "n = 3", "note": "It lies on another cut of the crystal than the one that breaks the fewest bonds, on which it ended higher or left its phase. Its cut leaves part of a rumpled layer on each face, so each of its layers here joins parts of two. Like films may lie on either cut, and a difference between them can be mainly due to that. The bare film that its change counts from lies on another cut of the crystal, so that change includes rearranging the film from one cut to the other. Its cut leaves two unlike faces.", "r²SCAN+rVV10": -269.9, "r²SCAN": -316.9, "PBEsol": -256.8, "LDA": -281.6, "one-shot HSE06": -280.9}], "agreement": {"margin": 3.0, "all methods": {"on_each_member's_sign": {"agree": 3, "disagree": 0}, "on_each_pair's_order": {"agree": 3, "disagree": 0}}, "r²SCAN against r²SCAN+rVV10": {"on_each_member's_sign": {"agree": 3, "disagree": 0}, "on_each_pair's_order": {"agree": 3, "disagree": 0}, "mean_difference": -53.8, "mean_absolute_difference_as_percent_of_the_mean_size": 31.9, "mean_absolute_difference_in_changes_between_members_as_percent_of_their_mean_size": 3.3}, "PBEsol against r²SCAN+rVV10": {"on_each_member's_sign": {"agree": 3, "disagree": 0}, "on_each_pair's_order": {"agree": 3, "disagree": 0}, "mean_difference": -26.6, "mean_absolute_difference_as_percent_of_the_mean_size": 21.0, "mean_absolute_difference_in_changes_between_members_as_percent_of_their_mean_size": 18.3}, "LDA against r²SCAN+rVV10": {"on_each_member's_sign": {"agree": 3, "disagree": 0}, "on_each_pair's_order": {"agree": 3, "disagree": 0}, "mean_difference": -20.4, "mean_absolute_difference_as_percent_of_the_mean_size": 12.1, "mean_absolute_difference_in_changes_between_members_as_percent_of_their_mean_size": 4.3}, "one-shot HSE06 against r²SCAN+rVV10": {"on_each_member's_sign": {"agree": 3, "disagree": 0}, "on_each_pair's_order": {"agree": 3, "disagree": 0}, "mean_difference": -46.4, "mean_absolute_difference_as_percent_of_the_mean_size": 27.5, "mean_absolute_difference_in_changes_between_members_as_percent_of_their_mean_size": 16.5}}}, {"quantity": "the film's gap, in eV", "methods_and_checks": ["Single points, in VASP unless another code is named, on r²SCAN+rVV10 structures that the learned potential PET-MAD searched, at 0 K with static nuclei. One-shot HSE06 is HSE06's energy and levels on r²SCAN+rVV10's orbitals, without self-consistency. The crystals' ionisation energies in HSE06, one-shot or self-consistent, against 9 from photoemission on oxides and GaN: 7% off on average (our mark is 10%), and 3 are too large in size; the changes between them are 71% off (mark 50%), and 24 of 27 go the right way. This missed our marks. A search with twice the effort, from another seed, found a lower form, by over 0.02 J/m², in 3 of 34 films with an ending or moved ions that keep their phase. The largest gain was 0.09 J/m², or 8% of their mean surface energy. The records give the forms so found, but a film with no such start may have missed as much. One-shot gaps are wider than self-consistent ones by 10% in TiO2, 32% in CeO2, and within 5% of them in our other compounds that had both."], "members": [{"member": "n = 1", "r²SCAN+rVV10": 4.25, "one-shot HSE06": 5.45}, {"member": "n = 2", "r²SCAN+rVV10": 4.37, "one-shot HSE06": 5.55}, {"member": "n = 3", "note": "It lies on another cut of the crystal than the one that breaks the fewest bonds, on which it ended higher or left its phase. Its cut leaves part of a rumpled layer on each face, so each of its layers here joins parts of two. Like films may lie on either cut, and a difference between them can be mainly due to that. The bare film that its change counts from lies on another cut of the crystal, so that change includes rearranging the film from one cut to the other. Its cut leaves two unlike faces.", "r²SCAN+rVV10": 4.34, "one-shot HSE06": 5.52}], "agreement": {"margin": 0.05, "one-shot HSE06 against r²SCAN+rVV10": {"on_each_member's_sign": {"agree": 3, "disagree": 0}, "on_each_pair's_order": {"agree": 2, "disagree": 0, "too_close_to_tell": 1}, "mean_difference": 1.19, "mean_absolute_difference_as_percent_of_the_mean_size": 27.5, "mean_absolute_difference_in_changes_between_members_as_percent_of_their_mean_size": 16.7}}}, {"quantity": "the crystal's ionisation energy through the film's faces, as their mean, in eV", "methods_and_checks": ["Single points, in VASP unless another code is named, on r²SCAN+rVV10 structures that the learned potential PET-MAD searched, at 0 K with static nuclei. One-shot HSE06 is HSE06's energy and levels on r²SCAN+rVV10's orbitals, without self-consistency. The crystals' ionisation energies in HSE06, one-shot or self-consistent, against 9 from photoemission on oxides and GaN: 7% off on average (our mark is 10%), and 3 are too large in size; the changes between them are 71% off (mark 50%), and 24 of 27 go the right way. This missed our marks. A search with twice the effort, from another seed, found a lower form, by over 0.02 J/m², in 3 of 34 films with an ending or moved ions that keep their phase. The largest gain was 0.09 J/m², or 8% of their mean surface energy. The records give the forms so found, but a film with no such start may have missed as much. One-shot gaps are wider than self-consistent ones by 10% in TiO2, 32% in CeO2, and within 5% of them in our other compounds that had both."], "members": [{"member": "n = 1", "r²SCAN+rVV10": 8.32, "one-shot HSE06": 9.05}, {"member": "n = 2", "r²SCAN+rVV10": 9.66, "one-shot HSE06": 10.39}, {"member": "n = 3", "note": "It lies on another cut of the crystal than the one that breaks the fewest bonds, on which it ended higher or left its phase. Its cut leaves part of a rumpled layer on each face, so each of its layers here joins parts of two. Like films may lie on either cut, and a difference between them can be mainly due to that. The bare film that its change counts from lies on another cut of the crystal, so that change includes rearranging the film from one cut to the other. Its cut leaves two unlike faces.", "r²SCAN+rVV10": 9.34, "one-shot HSE06": 10.07}], "agreement": {"margin": 0.05, "one-shot HSE06 against r²SCAN+rVV10": {"on_each_member's_sign": {"agree": 3, "disagree": 0}, "on_each_pair's_order": {"agree": 3, "disagree": 0}, "mean_difference": 0.73, "mean_absolute_difference_as_percent_of_the_mean_size": 8.0, "mean_absolute_difference_in_changes_between_members_as_percent_of_their_mean_size": 0.0}}}, {"quantity": "the energy of the change from the bare film, against free HF and H2O at 0 K, in eV for each (O replaced by 2 F)", "methods_and_checks": ["Single points, in VASP unless another code is named, on r²SCAN+rVV10 structures that the learned potential PET-MAD searched, at 0 K with static nuclei. One-shot HSE06 is HSE06's energy and levels on r²SCAN+rVV10's orbitals, without self-consistency. It hasn't been checked against measurements. A search with twice the effort, from another seed, found a lower form, by over 0.02 J/m², in 3 of 34 films with an ending or moved ions that keep their phase. The largest gain was 0.09 J/m², or 8% of their mean surface energy. The records give the forms so found, but a film with no such start may have missed as much."], "members": [{"member": "n = 1", "r²SCAN+rVV10": -2.84, "r²SCAN": -2.802, "PBEsol": -2.549, "LDA": -2.724, "one-shot HSE06": -2.679}, {"member": "n = 2", "r²SCAN+rVV10": -2.363, "r²SCAN": -2.311, "PBEsol": -2.065, "LDA": -2.263, "one-shot HSE06": -2.141}, {"member": "n = 3", "note": "It lies on another cut of the crystal than the one that breaks the fewest bonds, on which it ended higher or left its phase. Its cut leaves part of a rumpled layer on each face, so each of its layers here joins parts of two. Like films may lie on either cut, and a difference between them can be mainly due to that. The bare film that its change counts from lies on another cut of the crystal, so that change includes rearranging the film from one cut to the other. Its cut leaves two unlike faces.", "r²SCAN+rVV10": -2.092, "r²SCAN": -2.041, "PBEsol": -1.785, "LDA": -2.004, "one-shot HSE06": -1.849}], "agreement": {"margin": 0.03, "all methods": {"on_each_member's_sign": {"agree": 3, "disagree": 0}, "on_each_pair's_order": {"agree": 3, "disagree": 0}}, "r²SCAN against r²SCAN+rVV10": {"on_each_member's_sign": {"agree": 3, "disagree": 0}, "on_each_pair's_order": {"agree": 3, "disagree": 0}, "mean_difference": 0.047, "mean_absolute_difference_as_percent_of_the_mean_size": 1.9, "mean_absolute_difference_in_changes_between_members_as_percent_of_their_mean_size": 1.9}, "PBEsol against r²SCAN+rVV10": {"on_each_member's_sign": {"agree": 3, "disagree": 0}, "on_each_pair's_order": {"agree": 3, "disagree": 0}, "mean_difference": 0.299, "mean_absolute_difference_as_percent_of_the_mean_size": 12.3, "mean_absolute_difference_in_changes_between_members_as_percent_of_their_mean_size": 2.1}, "LDA against r²SCAN+rVV10": {"on_each_member's_sign": {"agree": 3, "disagree": 0}, "on_each_pair's_order": {"agree": 3, "disagree": 0}, "mean_difference": 0.101, "mean_absolute_difference_as_percent_of_the_mean_size": 4.2, "mean_absolute_difference_in_changes_between_members_as_percent_of_their_mean_size": 3.7}, "one-shot HSE06 against r²SCAN+rVV10": {"on_each_member's_sign": {"agree": 3, "disagree": 0}, "on_each_pair's_order": {"agree": 3, "disagree": 0}, "mean_difference": 0.209, "mean_absolute_difference_as_percent_of_the_mean_size": 8.6, "mean_absolute_difference_in_changes_between_members_as_percent_of_their_mean_size": 11.0}}}, {"quantity": "the mean surface stress, in N/m", "methods_and_checks": ["Single points, in VASP unless another code is named, on r²SCAN+rVV10 structures that the learned potential PET-MAD searched, at 0 K with static nuclei. One-shot HSE06 is HSE06's energy and levels on r²SCAN+rVV10's orbitals, without self-consistency. It hasn't been checked against measurements. A search with twice the effort, from another seed, found a lower form, by over 0.02 J/m², in 3 of 34 films with an ending or moved ions that keep their phase. The largest gain was 0.09 J/m², or 8% of their mean surface energy. The records give the forms so found, but a film with no such start may have missed as much."], "members": [{"member": "n = 1", "r²SCAN+rVV10": 0.0}, {"member": "n = 2", "r²SCAN+rVV10": -0.3}, {"member": "n = 3", "note": "It lies on another cut of the crystal than the one that breaks the fewest bonds, on which it ended higher or left its phase. Its cut leaves part of a rumpled layer on each face, so each of its layers here joins parts of two. Like films may lie on either cut, and a difference between them can be mainly due to that. The bare film that its change counts from lies on another cut of the crystal, so that change includes rearranging the film from one cut to the other. Its cut leaves two unlike faces.", "r²SCAN+rVV10": 0.8}]}]}